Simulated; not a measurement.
{"material": "amorphous Zr₄₈Si₂₆Hf₁₇La₉ oxide", "family": "amorphous high-κ oxides", "design": {"base": "Zr", "second": "La", "second_percent": 9, "third": "Hf", "third_percent": 17, "fourth": "Si", "fourth_percent": 26, "nitrogen": 0}, "nominal_atomic_percent": {"Hf": 5.75, "La": 3.05, "O": 66.16, "Si": 8.8, "Zr": 16.24}, "method": "One cell of this glass, which learned potentials quenched from the melt and DFT then relaxed. One cell's values scatter about the glass's. Springs kept the hot anions from pairing. So fast a quench leaves more disorder than a real glass has, and the composition may really crystallise or unmix. VASP then calculated the cells in r²SCAN+rVV10 at one k-point, without spin. A learned potential proposes how the ions follow a strain or a field, and directions in which it slides are pinned. That can leave one cell's modulus a fifth too high. The moduli are Voigt's averages, an upper bound. Neighbours are counted within 1.32 times the cation's usual distance to its three nearest anions, and their means are over the cations. The mean bond length averages each kind of bond's median. The formation energy is from the elements' crystals and molecules, with no correction. The electrons' responses are plain r²SCAN's. The spectrum is of independent electrons on a finer mesh, with the empty bands raised by HSE06's shift. Tauc's line is fitted where α is 30,000 to 200,000 per cm, and no gap is given where it ends well below the cells' lowest transitions. The index is at 633 nm, from ε∞ in a finite field, with that spectrum's dispersion.", "check_against_measurements": {"summary": "Against measurements on dense films and bulk glasses of oxides and oxynitrides, this method's mean error, and its root-mean-square error in a change, were: density 1% low and 5% (45 cases); Young's modulus 18% low and 21% (29 cases); index 1% high and 3% (34 cases); dielectric constant κ 3% low and 37% (76 cases); Tauc gap 13% low and 23% (31 cases, and 1 with no value). Over amorphous materials of all sorts, they were 1% high and 2% for 50 bond lengths, and 1% high and 13% for 53 coordination numbers. No formation energy or thermal conductivity was compared.", "properties": {"density": {"bar": "met", "least_change_taken_as_resolved": "12%"}, "Young's modulus": {"bar": "missed, with an error in a change of 21% (23% among films), against a bar of 11% and 64% for predicting no change", "least_change_taken_as_resolved": "26%"}, "refractive index": {"bar": "missed, with an error in a change of 4.1% among films, against a bar of 3.5% and 19% for predicting no change", "least_change_taken_as_resolved": "7%"}, "dielectric constant κ": {"bar": "missed, with an error in a change of 37% (45% among films), against a bar of 15% and 90% for predicting no change", "least_change_taken_as_resolved": "57%"}, "Tauc gap": {"bar": "missed, with an error in a change of 23%, against a bar of 9% and 39% for predicting no change", "least_change_taken_as_resolved": "26%"}, "mean bond length": {"bar": "missed, with an error in a change of 2.7% among films, against a bar of 2% and 22% for predicting no change", "least_change_taken_as_resolved": "4%"}, "mean coordination number": {"bar": "missed, with an error in a change of 13% (15% among films), against a bar of 10% and 69% for predicting no change", "least_change_taken_as_resolved": "17%"}}}, "known_limit": "In the comparison with measurements, five of nine films with much La or Zr had a calculated κ of 1.6 to 1.8 times the measured one, though two of LaLuO₃ had a third too little. So a rise in κ that comes from adding either may not be real.", "atoms_in_the_cell": {"Hf": 6, "La": 2, "O": 67, "Si": 9, "Zr": 17}, "density_g_per_cm3": 5.424, "youngs_modulus_gpa": 121.019, "mean_coordination": 5.912, "mean_bond_length_angstrom": 2.092, "formation_energy_ev_per_atom": -3.48, "static_dielectric_constant": 15.518, "refractive_index": 1.985, "tauc_gap_ev": 5.337, "bulk_modulus_gpa": 92.964, "shear_modulus_gpa": 47.161, "electronic_dielectric_constant": 3.831, "hse06_gap_between_levels_at_gamma_ev": 5.316, "failures": [], "structure_from_the_learned_potential": {"cubic_cell_side_angstrom": 10.929, "positions_angstrom": {"Hf": [[1.856, 6.185, 5.443], [6.844, 0.775, 0.411], [7.383, 9.956, 5.713], [6.087, 2.521, 3.617], [3.043, 4.75, 2.703], [9.653, 9.811, 0.152]], "La": [[7.178, 5.374, 8.54], [3.23, 4.561, 9.001]], "O": [[6.497, 10.002, 3.889], [4.891, 6.593, 9.502], [0.797, 8.955, 3.835], [7.834, 10.095, 1.172], [5.528, 3.791, 9.426], [5.344, 7.55, 4.605], [9.858, 1.623, 7.281], [6.612, 2.076, 1.78], [2.34, 6.976, 9.424], [8.2, 7.699, 4.728], [4.288, 0.176, 2.656], [7.161, 6.564, 2.505], [2.043, 4.41, 4.465], [9.322, 4.035, 8.141], [10.852, 5.851, 4.263], [4.996, 1.418, 4.896], [2.983, 9.012, 2.407], [9.911, 1.905, 2.278], [0.247, 5.493, 6.954], [0.448, 7.664, 6.225], [7.783, 2.277, 4.579], [5.688, 8.583, 2.031], [7.455, 0.675, 6.789], [0.517, 5.218, 9.362], [8.259, 9.431, 9.4], [1.047, 7.497, 1.52], [10.136, 5.722, 0.864], [10.903, 10.368, 1.522], [9.11, 9.672, 7.041], [9.179, 7.175, 7.973], [2.778, 2.064, 5.754], [5.171, 9.826, 5.997], [6.928, 8.453, 7.246], [5.071, 0.167, 10.908], [0.941, 1.789, 3.919], [1.414, 3.799, 1.928], [3.192, 6.0, 6.901], [1.113, 3.188, 7.825], [4.04, 8.469, 10.924], [2.773, 3.251, 10.715], [2.263, 1.274, 1.531], [9.358, 8.137, 1.517], [10.68, 10.726, 9.276], [10.403, 3.26, 5.426], [3.979, 8.733, 8.204], [2.967, 8.119, 5.486], [2.93, 10.576, 4.864], [0.259, 2.385, 0.033], [1.203, 9.009, 8.079], [9.005, 4.384, 3.074], [7.032, 1.474, 9.347], [4.25, 5.705, 1.446], [10.599, 7.978, 10.295], [2.243, 10.529, 10.113], [4.016, 3.047, 2.929], [8.3, 5.116, 5.826], [6.825, 3.232, 7.386], [7.162, 6.085, 10.852], [2.427, 6.691, 3.464], [8.888, 10.152, 4.001], [9.016, 0.921, 10.768], [8.689, 3.397, 0.373], [0.164, 0.016, 5.453], [5.922, 6.022, 6.629], [4.677, 1.715, 8.056], [1.916, 0.296, 7.469], [5.905, 4.454, 3.905]], "Si": [[10.907, 4.305, 8.125], [5.98, 2.495, 8.576], [1.702, 2.604, 0.748], [1.754, 8.069, 2.848], [1.307, 10.457, 8.835], [9.711, 2.19, 0.679], [8.357, 8.583, 8.006], [10.556, 7.245, 0.844], [3.747, 7.791, 9.484]], "Zr": [[8.336, 5.12, 1.368], [10.823, 3.787, 3.541], [4.535, 9.398, 3.887], [7.634, 8.689, 2.751], [10.536, 0.087, 3.376], [1.423, 9.469, 5.931], [8.496, 2.912, 6.261], [8.783, 0.474, 8.392], [9.669, 6.584, 5.614], [0.829, 1.872, 6.178], [0.497, 7.1, 8.503], [3.011, 1.46, 3.653], [5.51, 6.991, 0.773], [4.687, 7.627, 6.636], [6.695, 6.024, 4.691], [4.081, 0.653, 6.495], [3.462, 10.423, 0.81]]}}, "structure_relaxed_by_dft": {"cubic_cell_side_angstrom": 10.895, "positions_angstrom": {"Hf": [[1.894, 6.155, 5.452], [6.862, 0.817, 0.512], [7.347, 9.951, 5.641], [5.8, 2.734, 3.601], [3.289, 4.781, 2.799], [9.577, 9.741, 0.148]], "La": [[7.193, 5.422, 8.504], [3.237, 4.602, 9.153]], "O": [[6.466, 9.899, 3.827], [4.921, 6.648, 9.355], [0.813, 8.871, 3.854], [7.767, 10.027, 1.197], [5.538, 3.788, 9.526], [5.417, 7.464, 4.642], [9.86, 1.649, 7.29], [6.658, 2.053, 1.985], [2.364, 7.039, 9.445], [8.131, 7.605, 4.639], [4.275, 0.076, 2.663], [7.048, 6.333, 2.503], [2.053, 4.375, 4.465], [9.354, 4.032, 8.094], [10.886, 5.871, 4.296], [5.042, 1.439, 4.858], [2.943, 8.933, 2.344], [9.802, 1.795, 2.31], [0.287, 5.488, 6.92], [0.514, 7.652, 6.245], [7.244, 3.499, 4.706], [5.626, 8.417, 2.058], [7.537, 0.821, 6.521], [0.63, 5.192, 9.317], [8.209, 9.402, 9.378], [0.967, 7.353, 1.565], [10.074, 5.64, 0.631], [10.838, 10.222, 1.536], [9.014, 9.668, 7.012], [9.221, 7.198, 7.962], [2.788, 2.007, 5.684], [5.215, 9.818, 5.968], [6.902, 8.325, 7.236], [5.089, 0.246, 0.038], [0.927, 1.751, 3.903], [1.545, 3.772, 1.937], [3.187, 5.988, 6.95], [1.155, 3.171, 7.745], [4.131, 8.497, 10.843], [2.767, 3.012, 10.594], [2.187, 1.17, 1.555], [9.252, 7.991, 1.469], [10.627, 10.714, 9.243], [10.311, 3.191, 5.331], [3.962, 8.776, 8.105], [3.02, 8.06, 5.451], [2.97, 10.495, 4.863], [0.23, 2.398, 0.111], [1.195, 9.013, 8.058], [9.17, 4.453, 2.983], [7.01, 1.417, 9.347], [4.082, 5.61, 1.149], [10.599, 7.977, 10.253], [2.239, 10.493, 10.088], [3.935, 2.863, 2.738], [8.371, 5.252, 5.996], [6.889, 3.245, 7.518], [7.161, 6.11, 10.78], [2.482, 6.652, 3.45], [8.843, 10.098, 4.016], [8.987, 0.868, 10.758], [8.555, 3.283, 0.393], [0.171, 10.867, 5.453], [5.88, 5.85, 6.577], [4.705, 1.751, 8.019], [1.927, 0.321, 7.454], [5.112, 4.742, 3.789]], "Si": [[0.053, 4.298, 8.079], [5.977, 2.506, 8.651], [1.715, 2.556, 0.783], [1.731, 7.989, 2.823], [1.297, 10.459, 8.817], [9.654, 2.138, 0.721], [8.317, 8.554, 7.995], [10.492, 7.157, 0.784], [3.769, 7.853, 9.404]], "Zr": [[8.323, 5.063, 1.32], [0.073, 3.853, 3.528], [4.513, 9.247, 3.87], [7.57, 8.55, 2.742], [10.497, 0.046, 3.364], [1.479, 9.444, 5.933], [8.476, 3.072, 6.279], [8.765, 0.505, 8.339], [9.675, 6.684, 5.597], [0.826, 1.856, 6.142], [0.548, 7.096, 8.473], [2.963, 1.345, 3.613], [5.463, 6.908, 0.706], [4.73, 7.541, 6.622], [6.674, 5.779, 4.686], [4.112, 0.661, 6.484], [3.472, 10.388, 0.805]]}}, "run_times": ["melt and quench on the learned potential PET-MAD-S 1.6 (with VASP's single points, to correct its pressure), 6 runs (98 to 103 atoms): 6,581 to 9,302 s each on 4 vCPUs (AMD EPYC).", "r²SCAN+rVV10 relaxation in VASP, 6 runs (98 to 103 atoms): 290 to 2,246 s each on 16 vCPUs (AMD EPYC, Intel Xeon).", "r²SCAN response to a field in VASP, 4 runs (98 to 101 atoms): 1,763 to 2,628 s each on 16 vCPUs (AMD EPYC).", "r²SCAN+rVV10 force constants in VASP, 4 runs (98 to 101 atoms): 487 to 1,350 s each on 16 vCPUs (AMD EPYC, Intel Xeon).", "r²SCAN+rVV10 elastic constants in VASP, 6 runs (98 to 103 atoms): 838 to 2,016 s each on 16 vCPUs (AMD EPYC, Intel Xeon).", "HSE06 levels in VASP, 4 runs (98 to 101 atoms): 225 to 416 s each on 16 vCPUs (AMD EPYC).", "r²SCAN optical spectrum in VASP, 4 runs (98 to 101 atoms): 679 to 1,028 s each on 16 vCPUs (AMD EPYC)."]}